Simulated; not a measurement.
{"formula": "CaNi4O8", "space_group": "R-3m", "property": "a calculation that gave no result", "of": {"calculation": "a random alloy's supercell", "settings": {"element": "Ca", "by": "Sr", "share": 0.89}}, "method": {"name": "a random alloy's supercell, for the crystal as relaxed in r²SCAN+U (U = 2.4 eV on Ni)", "program": "dft"}, "notes": ["The remaining notes are on the crystal's structure and ground state.", "In our tests on oxides of divalent Mn or Ni, the gap in r²SCAN with a U was mostly too narrow, by up to 1.8 eV.", "r²SCAN+U can choose the wrong magnetic order, or give one to a crystal that really has none."], "structure": {"cell": {"a": 5.662, "c": 16.746}, "sites": [["Ca", "3a", 0, 0, 0], ["Ni", "3b", 0, 0, 0.5], ["Ni", "9d", 0.5, 0, 0.5], ["O", "6c", 0, 0, 0.2233], ["O", "18h", 0.1557, 0.8443, 0.1073]], "relaxed_in": "r²SCAN+U (U = 2.4 eV on Ni)", "starting_structure": "a calculated one from the Materials Project"}, "ground_state": {"method": "r²SCAN+U", "program": "dft", "energy_above_hull_meV_per_atom": 15, "magnetic_order": "antiferromagnetic"}, "notes_on_the_results": {"notes": ["It was stopped before it finished."]}, "run_times": {"this_calculation": ["The learned potential PET-OMat, first guess at the structure, which DFT may not use (13 atoms): 9 s on 4 vCPUs (AMD EPYC).", "r²SCAN+U single point, 13 runs: from 7 s (13 atoms, 100 k-points, light settings) to 2.2 min (13 atoms, 4×4×4 k-mesh, spin-polarised) on 4 vCPUs (Intel Xeon), summing to 9.9 min.", "r²SCAN+U single point, 4 runs (spin-polarised): from 17 s (13 atoms, 400 k-points) to 2.3 min (26 atoms, 200 k-points) on 16 vCPUs (Intel Xeon), summing to 3.4 min.", "r²SCAN+U single point (130 atoms, 36 k-points, spin-polarised): 20 min on 32 vCPUs (AMD EPYC).", "r²SCAN+U search for the lowest filling of the orbitals, 2 runs (13 atoms, 16 k-points, spin-polarised, light settings): 15 to 21 s each on 4 vCPUs (Intel Xeon).", "r²SCAN+U relaxation (13 atoms, 100 k-points, spin-polarised, 5 steps): 30 s on 16 vCPUs (Intel Xeon).", "r²SCAN+U relaxation (130 atoms, 18 k-points, spin-polarised, 5 steps): 98 min on 32 vCPUs (AMD EPYC).", "r²SCAN+U single point with band energies, 3 runs (26 atoms, 200 k-points, spin-polarised): from 72 s (bands at 20 k-points) to 5.1 min (bands at 148 k-points) on 16 vCPUs (Intel Xeon), summing to 7.7 min.", "The learned potential PET-OMat, relaxations of the shaken end members, with the choice of their supercell (130 atoms): 85 s on 4 vCPUs (AMD EPYC).", "icet and the learned potential PET-OMat, search for a special quasirandom structure, and its relaxation to start DFT from (130 atoms): 56 s on 4 vCPUs (AMD EPYC).", "r²SCAN+U single point with band energies, out of memory (130 atoms, 36 k-points, bands at 70 k-points, spin-polarised): 14 min on 32 vCPUs (AMD EPYC).", "Together these used 74 vCPU-hours."]}}